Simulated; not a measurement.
{"formula": "TiRhGa5", "space_group": "P4/mmm", "property": "orbital make-up of the electronic states", "method": {"name": "r²SCAN, with Löwdin's projections of the states", "program": "our DFT code", "known_error": "In our tests on 61 crystals, our DFT code and VASP agreed within 0.05 eV on a centre and 1 point on a share nine times in ten, but another choice of orbitals often changes a share by 10 to 60% of itself, and typically moves a centre by 0.1 eV, or by 0.3 for an early metal's d and 0.7 for a metal's p."}, "notes": ["Our DFT code projects the states on free atoms' orbitals, made orthogonal by Löwdin's method, and our own script averages over energy, so counts and shares are approximate.", "A shell's centre is the mean energy of the middle 80% of its filled states, over all its element's atoms, and its marks are the means around their 10% and 90% points. Its count includes its share of the bonds, so a formally empty shell has one too.", "Energies are from the Fermi level, and states are counted down to −12 eV, or −17 for Ti 3d, Ga 4s and Ga 4p. A shell may have gaps between its marks, so its centre is a mean and needn't be a level. Weight in a distant band can pull a mark far out, and the centre too.", "Densities of states are of both spins, and are converged to about 5%, except beside narrow peaks and in dips. Those at the Fermi level are averaged over about 0.1 eV, so beside a steep edge they take in its tail.", "The rest of the states lies in shells that aren't named, such as most elements' outer s, or in no orbital, as between the atoms. Most metals' empty p shells aren't projected on, so their neighbours' counts and shares take in part of that weight."], "structure": {"cell": {"a": 4.132, "c": 6.538}, "sites": [["Ti", "1a", 0, 0, 0], ["Rh", "1b", 0, 0, 0.5], ["Ga", "1c", 0.5, 0.5, 0], ["Ga", "4i", 0, 0.5, 0.286]], "relaxed_in": "r²SCAN", "starting_structure": "a calculated one from the Alexandria database"}, "values": {"filled_shells": {"Ti 3d": {"electrons_per_atom": 3.0, "centre_eV": -2.15, "lower_mark_eV": -5.8, "upper_mark_eV": -0.4}, "Rh 4d": {"electrons_per_atom": 8.4, "centre_eV": -3.45, "lower_mark_eV": -5.6, "upper_mark_eV": -1.6}, "Ga 4s": {"electrons_per_atom": 1.0, "centre_eV": -7.22, "lower_mark_eV": -10.5, "upper_mark_eV": -3.1}, "Ga 4p": {"electrons_per_atom": 2.1, "centre_eV": -4.36, "lower_mark_eV": -9.1, "upper_mark_eV": -1.1}}, "states_at_the_fermi_level_per_eV_per_atom": 0.35, "mean_states_per_eV_per_atom_in_ranges_from_the_fermi_level": {"−1.5 to 0 eV": 0.35, "−0.3 to 0 eV": 0.32, "0 to 0.3 eV": 0.39, "0 to 1.5 eV": 0.61}, "shares_at_the_fermi_level_percent": {"Ti 3d": 41, "Ga 4p": 34, "Rh 4d": 11, "Ga 4s": 11, "the rest": 4}, "states_at_the_fermi_level_per_eV_per_atom_of_its_element": {"Ti 3d": 0.99, "Rh 4d": 0.26, "Ga 4s": 0.052, "Ga 4p": 0.16}}, "ground_state": {"method": "r²SCAN", "program": "our DFT code", "energy_above_hull_meV_per_atom": 19, "magnetic_order": "none"}, "notes_on_the_results": {"notes": ["Within 1.5 eV of the Fermi level the density of states, per eV and atom and averaged over about 0.1 eV, is highest (0.98) at +0.80 eV. Within 1.5 eV of the Fermi level it is lowest (0.28) at −0.30 eV."]}, "run_times": {"this_property": ["Our DFT code, r²SCAN single point with density of states (7 atoms, 486 k-points, 2,560-point k-mesh for the density of states): 37 s on 4 vCPUs (AMD EPYC)."]}}